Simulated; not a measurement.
{"formula": "LiNiGaF6", "space_group": "P4_2nm", "property": "orbital make-up of the electronic states", "method": {"name": "r²SCAN+U (U = 2.4 eV on Ni), with Löwdin's projections of the states", "program": "our DFT code", "known_error": "In our tests on eleven compounds of Cr to Ni, VASP's U, which acts on other orbitals than our DFT code's, gave the d states 1 to 9 points more of the valence edge, in one made the lowest empty state another band's, and moved the d states' centre up by up to 0.4 eV and the anion's p down by up to 0.6 in the five where those were compared, while another choice of orbitals often changes a share by 10 to 60% of itself."}, "notes": ["Our DFT code projects the states on free atoms' orbitals, made orthogonal by Löwdin's method, and our own script averages over energy, so counts and shares are approximate.", "A shell's centre is the mean energy of the middle 80% of its filled states, over all its element's atoms, and its marks are the means around their 10% and 90% points. Its count includes its share of the bonds, so a formally empty shell has one too.", "What a shell has below the lowest energy that is counted, as in the 2s bands of N, O and F, is left out, so its count can be short.", "Energies are from the valence-band top, and states are counted down to −12 eV, or −17 for Ga 4s. A shell may have gaps between its marks, so its centre is a mean and needn't be a level. Weight in a distant band can pull a mark far out, and the centre too.", "The U lowers the filled states of the shell that it acts on and raises the empty ones, so these figures depend on its size.", "The shares of the highest filled and the lowest empty state are means over any states that are degenerate with them. Those within 0.3 eV can differ, since a flatter band nearby can outweigh that state.", "The rest of the states lies in shells that aren't named, such as most elements' outer s, or in no orbital, as between the atoms. Most metals' empty p shells aren't projected on, so their neighbours' counts and shares take in part of that weight.", "The remaining notes are on the crystal's structure and ground state.", "In our tests on five chlorides and bromides, the gap in r²SCAN with a U was up to 1.5 eV too narrow. We have tested no fluoride, whose gap may be several eV too narrow.", "r²SCAN+U can choose the wrong magnetic order, or give one to a crystal that really has none."], "values": {"filled_shells": {"Ni 3d": {"electrons_per_atom": 8.1, "centre_eV": -1.33, "lower_mark_eV": -4.3, "upper_mark_eV": -0.1}, "Ga 4s": {"electrons_per_atom": 0.4, "centre_eV": -6.16, "lower_mark_eV": -6.3, "upper_mark_eV": -4.5}, "Ga 4p": {"electrons_per_atom": 0.5, "centre_eV": -4.18, "lower_mark_eV": -5.1, "upper_mark_eV": -2.4}, "F 2p": {"electrons_per_atom": 5.6, "centre_eV": -2.76, "lower_mark_eV": -4.9, "upper_mark_eV": -1.2}}, "shares_within_0.3_eV_of_the_valence_band_top_percent": {"Ni 3d": 77, "F 2p": 23}, "shares_within_0.3_eV_of_the_conduction_band_bottom_percent": {"Ni 3d": 88, "F 2p": 8, "Ga 4s": 1, "Ga 4p": 1, "the rest": 2}, "shares_of_the_highest_filled_state_percent": {"Ni 3d": 75, "F 2p": 25}, "shares_of_the_lowest_empty_state_percent": {"Ni 3d": 87, "F 2p": 7, "Ga 4s": 3, "the rest": 3}}, "structure": {"cell": {"a": 4.605, "c": 8.969}, "sites": [["Li", "2a", 0, 0, 0], ["Ni", "2a", 0, 0, 0.3299], ["Ga", "2a", 0, 0, 0.6659], ["F", "4c", 0.1927, 0.1927, 0.5067], ["F", "4c", 0.1933, 0.1933, 0.8236], ["F", "4c", 0.2082, 0.2082, 0.1654]], "relaxed_in": "r²SCAN+U (U = 2.4 eV on Ni)", "starting_structure": "a calculated one from the Alexandria database"}, "ground_state": {"method": "r²SCAN+U", "program": "our DFT code", "energy_above_hull_meV_per_atom": 0, "magnetic_order": "antiferromagnetic"}, "run_times": {"this_property": ["Our DFT code, r²SCAN+U single point with density of states (36 atoms, 54 k-points, 504-point k-mesh for the density of states, spin-polarised): 8.1 min on 16 vCPUs (Intel Xeon)."]}}